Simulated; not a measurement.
{"defect": "interstitial In", "place": "1.8 Å into the amorphous InGaZnO₄ from interface 1, amorphous InGaZnO₄ under amorphous Al₂O₃", "stack": "amorphous Al₂O₃ on amorphous InGaZnO₄", "series": ["interstitial In in a stack of amorphous Al₂O₃ on amorphous InGaZnO₄, by its depth at interface 1, amorphous InGaZnO₄ under amorphous Al₂O₃"], "model": "The clean cell has 270 atoms and is 11.0 × 11.0 Å in the plane. It repeats 14 Å of amorphous InGaZnO₄ and 11 Å of amorphous Al₂O₃, with no vacuum. The periodic stack has 14 Å of amorphous InGaZnO₄ and 11 Å of amorphous Al₂O₃, with two abrupt interfaces and no hydrogen. Both glasses were melted and quenched together, with walls to keep their cations from mixing, on the learned potential NEP89, and then annealed on the learned potential PET-MAD, while a restraint kept the layers from polarising along the normal. This one was chosen from 8 that r²SCAN relaxed, by their energies, gaps, built-in fields and odd coordinations. r²SCAN aged it by keeping whichever of 630 local disturbances lowered it, and relaxed its atoms and its period at a fixed area. The disorder of so small a cell leaves a built-in field of about 0.4 V/nm in the amorphous InGaZnO₄, in r²SCAN. It is one model of many possible local structures.", "method": "Plane-wave PAW DFT in our DFT code, with waves that fade out about a cutoff of 510 eV and end at 561, the one k-point (¼, ¼, ¼) and 0.01 eV of Gaussian smearing. The meta-GGA r²SCAN and the screened hybrid HSE06 each relaxed all the atoms, at a fixed lattice. The learned potential PET-MAD, which knows no charge, relaxed 74 starts near this site and proposed 24 forms. Rough neutral single points, and then the relaxed states' orbitals, suggested which charges could be stable with the Fermi level between about 0.0 and 4.2 eV on HSE06's scale below. No charge past ±4 was tried, nor past ±2 in a cell that differs from the clean one only by an O atom or an added H. r²SCAN relaxed the likeliest forms, and some that were built by rule, with the charge +3, +2, +1 or 0. In each charge that it held, it also relaxed any new form among the lowest two that another learned potential found from those forms and 32 or more distortions. That search had two rounds, whose starts and forms are counted together, repeats included. The second had more and other distortions, and handed up to twice as many forms to r²SCAN. HSE06 relaxed the lowest of them and further starts, with the charge +3, +2 or +1. Each charge's lowest state was then solved again, in every functional, with a free spin and a search for lower electronic states. A charge counts only if it stays at the defect. Its periodic images are removed by this study's own solution of Komsa and Pasquarello's model, with a Gaussian charge and a fitted dipole between layers of calculated permittivity, lined up at the far atoms. As a check, HSE06 relaxed each state again in a cell of twice the area, without that search. A layer's band edges are calculated apart, in the same functional on a k-mesh, and lined up by the potential at its inner atoms. They are the bulk material's, and lack a thin layer's confinement, though a monolayer's are those of the lone sheet. A crystal's have r²SCAN's shift from spin–orbit coupling, which nothing else has, and a glass's lie in the tails of its bands. No energy has vibrations or temperature.", "known_errors": "Against 10 measured levels of dangling bonds at Si and SiC under SiO₂, HSE06 was 0.58 eV off on average (28% of the gap). That failed our check, as it did no better between like cases than predicting no change. On Si its +1/0 levels were on average 0.31 eV too low (28%), and its 0/−1 levels 0.13 eV too high (12%). On SiC those of a C adatom over a second-layer C, which may not be the measured centre, were 2.01 eV too high (62%). Against 46 measured levels of main-group defects in bulk crystals, placed in the middle of such stacks' channels, HSE06 gave a value for 43, and was 0.13 eV off on average (7% of the gap). That missed our marks, but beat predicting no change between like cases. Against 24 measured levels of transition metals placed likewise, HSE06 was 0.18 eV off on average (13% of the gap). That passed our check. Against 9 measured levels in insulators, which are less surely assigned, HSE06 gave a value for 7, and was 0.54 eV off on average (8% of the insulator's calculated gap), mostly too low. That missed our marks, but beat predicting no change between like cases. Against 36 measured valence offsets at insulators, HSE06 was 0.73 eV off on average (36% of their size), mostly too low. That missed our marks, but beat predicting no change between like cases. HSE06's isotropic hyperfine couplings were a median of 22% from 9 measured ones. That missed our marks, but beat predicting no change between like cases. This stack's HSE06 barrier for holes from amorphous InGaZnO₄ into amorphous Al₂O₃, as a mean over its interfaces, is 1.21 eV (127%) under one laboratory's measurement, and has the opposite sign, so which side's band edge is the higher is probably wrong here. A 4×4 k-mesh moved r²SCAN's formation energies of seven defects by up to 0.03 eV (about 1%) in a stack on Si that is 12 Å wide, and a Si vacancy's by 0.18 eV (about 5%) in one of 11 Å. The search for forms had one round unless the method says two, and it can miss a lower one, above all in a glass. After one round, a harder search put some charge over 0.1 eV lower in r²SCAN in 18 of 70 random defects, by 0.55 eV on average (19% of those formation energies) and up to 1.3. After two, a third round did so in 8 of 50 others, by 0.47 eV on average (23% of those formation energies) and up to 1.0. A state with fewer than two unpaired electrons had our DFT code's light search for lower electronic states, and its standard one lowered none of 180 such states. In 139 defects, VASP's r²SCAN levels on the same structures differed by 0.02 eV on average (0.8% of the first layer's HSE06 gap).", "notes": ["In HSE06's charge +3 the stack has rebonded well beyond the defect, and an atom over 5 Å away has moved by over 1 Å. Its energy and levels include that rearrangement.", "In a cell of twice the area, charge +2 didn't stay at the defect or gave no result, so it may be bound only by the small cell.", "A level within about 1 eV of an edge of amorphous InGaZnO₄ may be that of a carrier which the glass traps by itself, beside the defect.", "In HSE06 the valence band of amorphous Al₂O₃ reaches into the gap of amorphous InGaZnO₄, to 0.41 eV, so a level or a Fermi level under that lies in that band.", "At a level outside the gap of amorphous InGaZnO₄, one of the two charges would in time give its carrier to those bands. It stays at the defect here, since this thin cell's gap is wider or its own atoms hold it."], "conventions": "Edges, levels and orbitals count from each functional's own valence edge of amorphous InGaZnO₄, where that layer comes nearest to the defect. A formation energy has the Fermi level there, and exchanges atoms with tetragonal In. A solid element has its r²SCAN structure, a dense k-mesh, and no spin unless it's Cr, Mn, Fe, Co or Ni. A hybrid's energy for a metal is a doubtful zero, as the program often warned there of an unstable state, and its search lowered Co and Ni by 0.1 to 0.3 eV an atom. Atoms keep their numbers in the clean stack. The near atoms' places count from the defect's centre, with z across the layers. Each is at its periodic image nearest that, so a bond may cross the cell's edge. An IAO charge is an atom's charge in our DFT code's intrinsic atomic orbitals. A distortion includes any shift of whole layers against each other, which so small a cell can exaggerate.", "band_edges_eV": {"HSE06": {"amorphous InGaZnO₄": {"valence": 0.0, "conduction": 2.62}, "amorphous Al₂O₃": {"valence": 0.41, "conduction": 5.84}}, "HISS": {"amorphous InGaZnO₄": {"valence": 0.0, "conduction": 3.55}, "amorphous Al₂O₃": {"valence": 0.34, "conduction": 6.85}}, "TASK": {"amorphous InGaZnO₄": {"valence": 0.0, "conduction": 2.47}, "amorphous Al₂O₃": {"valence": 0.31, "conduction": 6.43}}, "r²SCAN": {"amorphous InGaZnO₄": {"valence": 0.0, "conduction": 1.51}, "amorphous Al₂O₃": {"valence": 0.38, "conduction": 4.75}}}, "lowest held charges as the Fermi level rises through the gap of amorphous InGaZnO₄": {"HSE06": ["+3"], "HISS": ["+3"], "TASK": ["+3", "+1"], "r²SCAN": ["+3"]}, "charge_transition_levels": [{"charges": "+3/+2", "eV": {"HSE06": 3.62, "HISS": 4.48, "TASK": 2.58}, "against amorphous InGaZnO₄": {"over the conduction edge": ["HSE06", "HISS", "TASK"]}, "in_HSE06": {"both_charges_can_be_the_lowest": false, "mass_weighted_distortion_angstrom_root_u": 16.0, "note": "The two charges differ in their bonds, so the distortion and any relaxation energy include that rebonding, which may have a barrier.", "note_on_the_distortion": "Its largest move is In24's, about 8 Å from the defect, and may be a rearrangement of the stack's own. The atoms within 5 Å of the defect give 8.1 Å√u.", "from the edges of amorphous InGaZnO₄, eV": {"over_valence": 3.62, "under_conduction": -1.0}, "from the edges of amorphous Al₂O₃, eV": {"over_valence": 3.22, "under_conduction": 2.22}, "at the fixed atoms of charge +2": {"vertical_level_eV": 1.51, "relaxation_energy_eV": 2.12}}}, {"charges": "+3/+1", "eV": {"HSE06": 3.08, "HISS": 3.82, "TASK": 2.28, "r²SCAN": 2.1}, "against amorphous InGaZnO₄": {"over the conduction edge": ["HSE06", "HISS", "r²SCAN"], "in the gap": ["TASK"]}, "in_HSE06": {"both_charges_can_be_the_lowest": true, "mass_weighted_distortion_angstrom_root_u": 16.2, "note": "The two charges differ in their bonds, so the distortion and any relaxation energy include that rebonding, which may have a barrier.", "from the edges of amorphous InGaZnO₄, eV": {"over_valence": 3.08, "under_conduction": -0.45}, "from the edges of amorphous Al₂O₃, eV": {"over_valence": 2.67, "under_conduction": 2.77}, "eV in a cell of twice the area": 3.05}}, {"charges": "+2/+1", "eV": {"HSE06": 2.53, "HISS": 3.17, "TASK": 1.97}, "against amorphous InGaZnO₄": {"in the gap": ["HSE06", "HISS", "TASK"]}, "in_HSE06": {"both_charges_can_be_the_lowest": false, "note": "The two charges differ in their bonds, so the distortion and any relaxation energy include that rebonding, which may have a barrier.", "from the edges of amorphous InGaZnO₄, eV": {"over_valence": 2.53, "under_conduction": 0.09}, "from the edges of amorphous Al₂O₃, eV": {"over_valence": 2.13, "under_conduction": 3.31}, "at the fixed atoms of charge +1": {"vertical_level_eV": 1.65, "relaxation_energy_eV": 0.88}}}], "U = E(q+1) + E(q−1) − 2E(q), in eV, by q": {"+2": {"HSE06": -1.09, "HISS": -1.3, "TASK": -0.61}}, "charge_states": [{"charge": "+3", "formation_energy_eV": {"HSE06": -7.48, "HISS": -9.32, "r²SCAN": -5.18}, "in_HSE06": {"net_spin_moment_mu_B": 0, "atoms": [{"atom": "In271", "bonds_angstrom": {"O112": 2.058, "O90": 2.096, "O105": 2.109, "O84": 2.114, "O130": 2.314}, "iao_charge": 1.25}, {"atom": "In24", "bonds_angstrom": {"O195": 2.035, "O263": 2.099, "O91": 2.11, "O132": 2.208, "O110": 2.361, "O231": 2.371}, "iao_charge": 1.17, "iao_charge_in_the_clean_stack": 1.16}, {"atom": "O248", "bonds_angstrom": {"Ga1": 1.821, "Zn41": 1.865, "Zn54": 1.936}, "bond_angles_degrees": [97.0, 112.8, 149.8], "iao_charge": -1.13, "iao_charge_in_the_clean_stack": -1.03}, {"atom": "Zn41", "bonds_angstrom": {"O248": 1.865, "O103": 1.89, "O132": 1.935, "O81": 2.2}, "bond_angles_degrees": [81.7, 84.7, 103.5, 119.5, 124.1, 131.9], "iao_charge": 1.53, "iao_charge_in_the_clean_stack": 1.54}, {"atom": "O90", "bonds_angstrom": {"Ga2": 1.823, "In40": 2.085, "In271": 2.096}, "bond_angles_degrees": [92.1, 105.3, 162.3], "iao_charge": -0.8, "iao_charge_in_the_clean_stack": -0.93}, {"atom": "Zn44", "bonds_angstrom": {"O74": 1.907, "O193": 1.913, "O264": 1.991}, "bond_angles_degrees": [98.1, 126.1, 134.6], "iao_charge": 1.52, "iao_charge_in_the_clean_stack": 1.52}, {"atom": "O138", "bonds_angstrom": {"Ga14": 1.92, "Ga3": 1.949, "Zn59": 2.226}, "bond_angles_degrees": [91.6, 104.1, 116.0], "iao_charge": -0.89, "iao_charge_in_the_clean_stack": -0.88}, {"atom": "Zn50", "bonds_angstrom": {"O195": 1.969, "O258": 1.992, "O75": 2.025, "O243": 2.157}, "bond_angles_degrees": [76.9, 83.5, 112.1, 114.2, 116.2, 129.6], "iao_charge": 1.53, "iao_charge_in_the_clean_stack": 1.53}], "new_bonds_angstrom": {"Ga6–O258": 2.06, "In24–O110": 2.36, "In24–O231": 2.37, "Zn59–O138": 2.23, "Zn59–O224": 2.1, "O84–In271": 2.11, "O90–In271": 2.1, "O105–In271": 2.11, "O112–In271": 2.06, "O130–In271": 2.31, "Al146–O213": 2.08}, "broken_bonds_angstrom": {"In24–O248": 3.92, "Zn41–O90": 3.54, "Zn44–O138": 2.6, "Zn50–O224": 2.4, "Zn59–O84": 3.22}, "largest_move_of_a_host_atom_angstrom": {"within 5 Å": 0.99, "beyond": 1.06}, "included_correction_for_periodic_images_eV": 0.45, "near_atoms_angstrom": {"In271": [0.06, -0.1, 0.24], "O90": [1.25, 0.54, -1.37], "O112": [-1.52, -1.39, -0.02], "O84": [-0.92, 1.64, 0.94], "O105": [1.8, -0.38, 1.4], "O130": [1.14, -2.12, -0.03], "O241": [-1.31, 1.01, -2.31], "Ga2": [0.31, 1.89, -2.15], "Zn59": [-2.74, -0.18, -0.99], "In40": [2.78, -0.78, -0.86], "Ga7": [0.42, 3.04, 0.85], "Al149": [1.58, -2.12, 1.8], "O119": [2.06, 2.17, 1.15], "Al179": [-1.81, -2.06, 1.68], "O62": [-1.98, -0.53, 2.62], "Al169": [2.12, 0.96, 2.48], "O102": [0.19, 3.34, -0.96], "Ga14": [-2.7, 2.1, 1.35], "O138": [-3.48, 1.83, -0.38], "O103": [4.47, 0.33, -1.79], "O264": [-3.18, 3.89, 1.61], "O75": [-2.12, -1.69, -4.63], "Zn41": [4.1, 1.44, -3.28], "Ga3": [-5.33, 1.22, -0.4], "O248": [2.75, 1.38, -4.57], "Ga1": [2.25, 3.13, -4.45], "O74": [5.03, 3.08, -0.5], "O81": [3.58, 3.57, -3.14], "Zn54": [1.62, 0.36, -5.77], "O110": [-2.61, 2.68, -4.86], "Zn44": [-4.53, 4.13, 0.17], "Zn50": [-3.88, -0.83, -5.15], "O193": [-4.25, -5.0, -0.16], "O132": [-5.18, 2.18, -3.74], "O258": [5.49, -1.56, -4.27], "O195": [-4.24, 0.61, -6.45], "O243": [-3.34, -1.95, -6.91], "In24": [-4.73, 2.5, -5.88], "O263": [-5.15, 4.44, -5.2], "O91": [4.56, 2.67, -7.12], "O231": [-3.57, 3.17, -7.83]}}, "change of HSE06's formation energy in a cell of twice the area, eV": 0.0, "higher_forms_without_the_electronic_search": {"r²SCAN": [{"eV_higher": 0.61, "net_spin_moment_mu_B": 0, "new_bonds_angstrom": {"Ga6–O258": 2.01, "Zn59–O224": 2.0, "O84–In271": 2.15, "O105–In271": 2.15, "O112–In271": 2.09, "O130–In271": 2.31, "Al146–O213": 2.12, "O241–In271": 2.21}, "broken_bonds_angstrom": {"In38–O241": 3.04, "Zn50–O224": 2.39, "Zn59–O84": 3.42}}, {"eV_higher": 1.49, "net_spin_moment_mu_B": 0, "new_bonds_angstrom": {"Ga6–O258": 2.03, "Zn59–O224": 2.06, "O62–In271": 2.45, "O84–In271": 2.13, "O98–Al182": 2.05, "O105–In271": 2.08, "O112–In271": 2.1, "O130–In271": 2.42, "O134–In271": 2.29, "Al146–O213": 2.22, "Al149–O246": 1.98}, "broken_bonds_angstrom": {"Zn59–O84": 3.23, "O82–Al171": 2.47, "O134–Al149": 2.63}}]}}, {"charge": "+2", "formation_energy_eV": {"HSE06": -3.85, "HISS": -4.84}, "in_HSE06": {"net_spin_moment_mu_B": 1, "atoms": [{"atom": "In271", "bonds_angstrom": {"O112": 2.105, "O84": 2.161, "O105": 2.193, "O130": 2.462}, "bond_angles_degrees": [60.5, 73.5, 105.4, 106.6, 120.0, 160.5], "iao_charge": 0.97}, {"atom": "Zn59", "bonds_angstrom": {"O266": 1.901, "O112": 1.937, "O224": 2.028, "O241": 2.254}, "bond_angles_degrees": [77.5, 83.9, 101.8, 111.4, 139.1, 151.7], "iao_charge": 1.52, "iao_charge_in_the_clean_stack": 1.52}, {"atom": "O84", "bonds_angstrom": {"Ga14": 1.861, "Ga7": 1.933, "In271": 2.161}, "bond_angles_degrees": [101.9, 120.4, 135.3], "iao_charge": -0.77, "iao_charge_in_the_clean_stack": -0.89}], "new_bonds_angstrom": {"Ga6–O258": 2.05, "Zn59–O224": 2.03, "O84–In271": 2.16, "O105–In271": 2.19, "O112–In271": 2.11, "O130–In271": 2.46, "Al146–O213": 2.16}, "broken_bonds_angstrom": {"Zn59–O84": 3.47}, "largest_move_of_a_host_atom_angstrom": {"within 5 Å": 1.17, "beyond": 0.49}, "hirshfeld_spins": {"In271": 0.31, "O90": 0.07, "O84": 0.06, "O105": 0.06}, "hyperfine_couplings_MHz": [{"atom": "In271", "isotope": "In-115", "isotropic": 6804.4, "principal_values": [6742.6, 6744.2, 6926.3]}, {"atom": "O84", "isotope": "O-17", "isotropic": -106.2, "principal_values": [-123.6, -97.6, -97.4]}, {"atom": "O90", "isotope": "O-17", "isotropic": -92.0, "principal_values": [-114.8, -80.8, -80.2]}, {"atom": "O241", "isotope": "O-17", "isotropic": -97.5, "principal_values": [-111.9, -90.4, -90.3]}], "localised_orbitals": [{"eV": 1.92, "spin": "up", "filling": 1.0, "share_on_the_near_atoms": 0.75, "largest_shares": {"In271": 0.29, "O90": 0.09, "O241": 0.07, "O84": 0.06}}], "included_correction_for_periodic_images_eV": 0.24, "near_atoms_angstrom": {"In271": [-0.02, -0.06, 0.1], "O112": [-1.48, -1.57, -0.04], "O84": [-0.98, 1.67, 0.96], "O105": [1.78, -0.39, 1.31], "O130": [1.19, -2.21, -0.07], "O241": [-1.18, 0.85, -2.2], "Ga2": [0.44, 1.81, -2.23], "O90": [1.93, 0.79, -2.04], "Zn59": [-2.65, -0.51, -1.16], "In40": [2.73, -0.79, -0.88], "Ga7": [0.4, 3.02, 0.79], "Al149": [1.57, -2.13, 1.76], "O119": [2.06, 2.17, 1.09], "Al179": [-1.81, -2.13, 1.68], "O62": [-1.99, -0.57, 2.6], "Al169": [2.12, 0.94, 2.39], "O102": [0.23, 3.28, -1.06], "Ga14": [-2.74, 2.16, 1.33], "O266": [-4.42, -0.45, -0.46], "O224": [-3.57, -0.13, -2.93]}}}, {"charge": "+1", "formation_energy_eV": {"HSE06": -1.32, "HISS": -1.67, "r²SCAN": -0.97}, "in_HSE06": {"net_spin_moment_mu_B": 0, "atoms": [{"atom": "In271", "bonds_angstrom": {"O112": 2.169, "O84": 2.221, "O105": 2.29, "Ga2": 2.869, "In40": 2.899}, "iao_charge": 0.71}, {"atom": "Zn59", "bonds_angstrom": {"O266": 1.908, "O112": 1.951, "O224": 2.047}, "bond_angles_degrees": [83.1, 110.2, 151.2], "iao_charge": 1.51, "iao_charge_in_the_clean_stack": 1.52}, {"atom": "O84", "bonds_angstrom": {"Ga14": 1.836, "Ga7": 1.92, "In271": 2.221}, "bond_angles_degrees": [97.1, 122.3, 136.1], "iao_charge": -0.78, "iao_charge_in_the_clean_stack": -0.89}], "new_bonds_angstrom": {"Ga2–In271": 2.87, "Ga6–O258": 2.09, "In40–In271": 2.9, "Zn59–O224": 2.05, "O84–In271": 2.22, "O105–In271": 2.29, "O112–In271": 2.17, "Al146–O213": 2.23}, "broken_bonds_angstrom": {"Zn59–O84": 3.48}, "largest_move_of_a_host_atom_angstrom": {"within 5 Å": 1.16, "beyond": 0.46}, "localised_orbitals": [{"eV": 1.97, "spin": "both", "filling": 1.0, "share_on_the_near_atoms": 0.79, "largest_shares": {"In271": 0.29, "O90": 0.1, "O241": 0.07, "O84": 0.06}}], "included_correction_for_periodic_images_eV": 0.06, "near_atoms_angstrom": {"In271": [0.0, 0.0, 0.0], "O112": [-1.47, -1.59, -0.04], "O84": [-1.03, 1.69, 1.01], "O105": [1.81, -0.45, 1.33], "O130": [1.27, -2.34, -0.07], "O241": [-1.27, 0.96, -2.34], "Ga2": [0.46, 1.76, -2.22], "In40": [2.64, -0.77, -0.92], "Zn59": [-2.62, -0.5, -1.17], "Ga7": [0.38, 2.98, 0.79], "O90": [1.98, 0.77, -2.29], "O119": [2.07, 2.16, 1.11], "Al149": [1.57, -2.17, 1.73], "Al179": [-1.81, -2.13, 1.67], "Al169": [2.12, 0.89, 2.37], "O62": [-1.99, -0.59, 2.62], "O102": [0.26, 3.26, -1.06], "Ga14": [-2.77, 2.18, 1.34], "O266": [-4.39, -0.43, -0.46], "O224": [-3.59, -0.15, -2.94]}}, "change of HSE06's formation energy in a cell of twice the area, eV": -0.06, "higher_forms_without_the_electronic_search": {"HSE06": [{"eV_higher": 0.08, "net_spin_moment_mu_B": 0, "new_bonds_angstrom": {"Ga2–In271": 3.05, "Ga6–O258": 2.06, "In25–O134": 2.31, "In40–In271": 2.77, "Zn59–O224": 2.04, "O84–In271": 2.23, "O105–Al182": 2.06, "O105–In271": 2.15, "O112–In271": 2.15, "O130–In271": 2.37, "Al146–O213": 2.08}, "broken_bonds_angstrom": {"In40–O105": 3.63, "Zn59–O84": 3.39, "O82–Al171": 2.36}}], "r²SCAN": [{"eV_higher": 0.1, "net_spin_moment_mu_B": 0, "new_bonds_angstrom": {"Ga2–In271": 3.0, "Ga6–O258": 2.04, "In25–O134": 2.31, "In40–In271": 2.81, "Zn59–O224": 2.02, "O84–In271": 2.21, "O105–Al182": 2.05, "O105–In271": 2.17, "O112–In271": 2.16, "O130–In271": 2.39, "Al146–O213": 2.08}, "broken_bonds_angstrom": {"In40–O105": 3.62, "Zn59–O84": 3.46, "O82–Al171": 2.37}}]}}], "charges_tried_and_not_held": {"r²SCAN": {"+2": "an electron lay in the stack's own empty states, wholly or in part", "0": "an electron lay in the stack's own empty states, wholly or in part"}}, "agreement_of_the_functionals": {"formation_energies_of_one_sign": "3 of 3"}, "run_times": ["r²SCAN relaxation in our DFT code (270 atoms): 71 s on 16 vCPUs (AMD EPYC).", "search of the defect's forms with the learned potential PET-MAD, 2 runs (271 atoms): 371 to 472 s each on 16 vCPUs (AMD EPYC, Intel Xeon).", "r²SCAN single point with a search for lower states in our DFT code (270 atoms): 135 s on 16 vCPUs (AMD EPYC).", "r²SCAN rough single points on the proposed forms in our DFT code, 6 runs (271 atoms): 152 to 190 s each on 16 vCPUs (AMD EPYC 9755, Intel Xeon 6975P-C).", "r²SCAN relaxation in our DFT code, 25 runs (270 to 271 atoms): 11 to 27 s each on one H100.", "relaxations with a learned potential, and not DFT, 4 runs (271 atoms): 10 to 17 s each on one shared H100.", "r²SCAN single point with a search for lower states in our DFT code, 2 runs (271 atoms): 13 to 18 s each on one H100.", "HSE06 relaxation in our DFT code (270 atoms): 19 s on one H200.", "HSE06 single point with a search for lower states in our DFT code (270 atoms): 35 s on one H200.", "HSE06 relaxation in our DFT code, 8 runs (271 to 541 atoms): 19 to 135 s each on one H100.", "HSE06 single point with a search for lower states in our DFT code, 5 runs (271 atoms): 38 to 56 s each on one H100.", "HISS single point with a search for lower states in our DFT code, 4 runs (270 to 271 atoms): 52 to 68 s each on one H100.", "TASK single point with a search for lower states in our DFT code, 3 runs (271 atoms): 13 to 21 s each on one H100.", "TASK single point with a search for lower states in our DFT code (270 atoms): 129 s on 16 vCPUs (AMD EPYC).", "HSE06 relaxation in our DFT code (540 atoms): 555 s on 60 vCPUs (Intel Xeon)."]}